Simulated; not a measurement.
{"formula": "Sr3(PO4)2", "space_group": "R-3m", "property": "relaxed structure and ground state", "method": {"name": "PBE+D3", "program": "dft", "in_general": "The crystal is relaxed with density functional theory in a plane-wave PAW code, using PBE+D3, with spin. That is PBE, a GGA functional, with the D3(BJ) correction for dispersion forces. DFT starts from a learned potential's guess (PET-MAD or PET-OMat) where that lies near the starting structure, and from the starting structure too where the guess goes far. A few collinear magnetic orders are tried wherever a moment survives, and the relaxation keeps the starting symmetry unless such an order lowers it. All this is at 0 K, for perfectly ordered crystals, without zero-point energy, spin–orbit coupling or a Hubbard U."}, "values": {"volume_Å3_per_atom": 12.84, "density_g_per_cm3": 4.5, "formation_energy_eV_per_atom": -2.986, "band_gap_eV": 5.64, "least_direct_gap_eV": 5.81, "magnetic_order": "none"}, "structure": {"cell": {"a": 5.4, "c": 19.833}, "sites": [["Sr", "3a", 0, 0, 0], ["Sr", "6c", 0, 0, 0.2068], ["P", "6c", 0, 0, 0.4066], ["O", "6c", 0, 0, 0.3289], ["O", "18h", 0.157, 0.843, 0.5667]], "relaxed_in": "PBE+D3", "starting_structure": "a measured one from the Crystallography Open Database", "before_relaxation": {"space_group": "R-3m", "cell": {"a": 5.388, "c": 19.786}, "sites": [["Sr", "3a", 0, 0, 0], ["Sr", "6c", 0, 0, 0.2067], ["P", "6c", 0, 0, 0.4065], ["O", "6c", 0, 0, 0.3284], ["O", "18h", 0.1562, 0.8438, 0.5669]]}}, "measured": ["Measured at 300 K: a = 5.388 Å and c = 19.786 Å (Ji et al., The Journal of Physical Chemistry C, 2015; COD 1529463). The relaxed volume is 0.7% larger. In the measured cell, the relaxed fractional coordinates put every atom within 0.01 Å of its measured place."], "notes_on_the_results": {"notes": ["Relaxed Sr₃(PO₄)₂: space group R-3m, 13 atoms in the primitive cell, 12.84 Å³ per atom, 4.50 g/cm³", "Neighbours: Sr1 has 12 O (6 at 2.58 and 6 at 3.12 Å). Sr2 has 10 O (1 at 2.42, 3 at 2.69 and 6 at 2.75 Å). P has 4 O (1 at 1.54 and 3 at 1.56 Å). O1 has 1 P at 1.54 Å and 4 Sr (1 at 2.42 and 3 at 3.12 Å). O2 has 1 P at 1.56 Å and 4 Sr (1 at 2.58, 1 at 2.69 and 2 at 2.75 Å). The shortest Sr–P distance is 3.29 Å and Sr–Sr 3.50 Å.", "Formation energy: −2.986 eV per atom, from fcc Sr (space group Fm-3m), black P (space group Cmce; measured enthalpies usually start from red P or else from white P, which lies higher) and O₂ molecules.", "Magnetism: no moments survive from a start with parallel spins.", "Band gap (PBE+D3): 5.64 eV, indirect, from the zone-boundary point k = (0, 0, 1.5) to Γ. The least direct gap is 5.81 eV, at Γ. Here k is in the reciprocal axes of the conventional cell."]}, "run_times": {"this_calculation": ["PBE+D3 single point, 2 runs (13 atoms): 5 s (108 k-points, spin-polarised) and 5 s (245 k-points) on 4 vCPUs (AMD EPYC).", "PBE+D3 relaxation (13 atoms, 108 k-points, 7 steps): 8 s on 4 vCPUs (AMD EPYC).", "PBE+D3 single point with band energies, 2 runs (13 atoms, 108 k-points): 5 s (bands at 17 k-points) and 9 s (bands at 51 k-points) on 4 vCPUs (AMD EPYC).", "s-dftd3, D3 dispersion energies at several volumes (13 atoms): 2 s on 4 vCPUs (AMD EPYC).", "Together these used 2.3 vCPU-minutes."]}}